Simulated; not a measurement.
{"formula": "BiMnCl6", "space_group": "C2", "property": "effective masses", "method": {"name": "r²SCAN+U+rVV10 without spin–orbit coupling or phonons, as the bare bands' conductivity masses, averaged over each edge's carriers at 300 K", "program": "The DFT code and BoltzTraP2 26.3.1"}, "notes": ["The layers lie in the ab plane.", "A carrier's mass is the harmonic mean over directions.", "The distance to the next band is the least at one k-point, among the states within 0.1 eV of the edge.", "A density-of-states mass is that of one band with both spins which would hold as many carriers.", "The moments are held in their order, which a real crystal may have lost at 300 K. Another order, even of nearly the same energy, can halve or double a heavy mass.", "These masses can depend strongly on the U, and with the same U two codes differed by a quarter in one of our tests. Real carriers in such a crystal may hop as small polarons, which are left out.", "Coordinates of k are in the reciprocal axes of the conventional cell.", "The remaining notes are on the crystal's structure and ground state.", "In our tests on five chlorides and bromides, the gap in r²SCAN with a U was up to 1.5 eV too narrow.", "r²SCAN+U+rVV10 can choose the wrong magnetic order, or give one to a crystal that really has none."], "caution": "Some of these results are doubtful; see the notes after them.", "structure": {"cell": {"a": 6.484, "b": 11.581, "c": 6.069, "beta": 108.86}, "sites": [["Bi", "2a", 0, 0, 0], ["Mn", "2a", 0, 0.3246, 0], ["Cl", "4c", 0.2165, 0.3208, 0.77], ["Cl", "4c", 0.2281, 0.1701, 0.2526], ["Cl", "4c", 0.2298, 0.4712, 0.256]], "relaxed_in": "r²SCAN+U+rVV10 (U = 1.7 eV on Mn)", "starting_structure": "a calculated one from the Open Quantum Materials Database"}, "values": {"electron_mass_mₑ": 3.6, "electron_masses_by_direction_mₑ": {"along [101]": 2.4, "along b": 4.2, "at 3° from [10−1]": 5.6}, "electron_mass_within_layers_mₑ": 4.0, "electron_density_of_states_mass_mₑ": 2.8, "effective_density_of_conduction_states_at_300_K_per_cm3": 1.2e+20, "conduction_bottom_at": "near k = (0.37, 0, −0.32)", "distance_to_the_next_conduction_band_of_its_spin_eV": 3.18, "distance_to_the_conduction_bottom_of_the_other_spin_eV": 2.74, "hole_mass_mₑ": 2.2, "hole_masses_by_direction_mₑ": {"at 10° from [101]": 1.1, "along b": 2.4, "at 6° from [10−1]": 37}, "hole_mass_within_layers_mₑ": 3.1, "hole_density_of_states_mass_mₑ": 2.9, "effective_density_of_valence_states_at_300_K_per_cm3": 1.3e+20, "valence_top_at": "zone-boundary point k = (0, 1, 0)", "distance_to_the_next_valence_band_of_its_spin_eV": 0.16, "distance_to_the_valence_top_of_the_other_spin_eV": 0.33}, "ground_state": {"method": "r²SCAN+U+rVV10", "program": "dft", "energy_above_hull_meV_per_atom": 31, "magnetic_order": "ferromagnetic", "kind_of_order_is_decided_in_this_method": false}, "notes_on_the_results": {"notes": ["The gap of these bands, 0.55 eV, is well under HSE06's, 1.59, but HSE06 can overstate the gaps of such compounds, so either may be the nearer.", "The real crystal may be a metal, without these band edges.", "The remaining notes are on the crystal's structure and ground state.", "The magnetic order is undecided, since the lowest states are too close to rank with confidence.", "The gap depends on the order: in r²SCAN+U+rVV10 and on the same k-points, another state, with opposed spins and no net moment, has a gap that is 0.11 eV wider."], "on_the_method": {"known_error": "We have no test on magnets or on bands as narrow as its electrons', whose masses depend strongly on the functional and the U, and whose real carriers often hop as small polarons."}}, "run_times": {"this_property": ["r²SCAN+U+rVV10 single point with band energies, 6 runs (8 atoms, 192 k-points, spin-polarised): from 10 s (bands at 1 k-point) to 57 s (bands at 284 k-points) on 16 vCPUs, summing to 3.1 min.", "BoltzTraP2, band interpolation and Boltzmann transport (8 atoms, 4 bands, 591 irreducible k-points): 10 s on 4 vCPUs (Intel Xeon).", "Together these used 50 vCPU-minutes."]}}